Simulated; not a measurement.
{"formula": "LaOS", "space_group": "Cmce", "property": "lattice thermal conductivity", "of": {"temperature_K": 600}, "method": {"name": "the phonons' Boltzmann equation with three-phonon, four-phonon and isotope scattering, and wave-like tunnelling between branches, on forces from r²SCAN", "program": "The DFT code, phono3py 4.13 and FourPhonon 1.3, with our own scripts for the force constants", "known_error": "In our test of r²SCAN near 300 K on 7 crystals with such strongly damped phonons, it was typically a factor of 1.4 from the measured value, and mostly too low."}, "notes": ["The conductivity is a mean over directions, for the perfect lattice as it is at 0 K, whether or not that survives to this temperature.", "The force constants were fitted to the forces in 118 randomly displaced supercells, with Born charges found by perturbation theory with r²SCAN.", "The strongest bonds set the cubic forces' share, which says little of a loosely held atom.", "The carriers' medians are weighted by the heat that each mode carries, and that of the free path needn't be the product of the other two. These medians follow whichever modes still carry the heat, so more scattering can raise them.", "Branches are counted from the lowest at each wavevector.", "The phonons' mesh has 810 wavevectors, and a listed mode's share of the heat is that of all its equivalent wavevectors together. The modes nearest Γ also stand for the longer waves that the mesh misses, so their shares, and those of the lowest frequencies, depend on the mesh.", "Tunnelling between branches is in the conductivity, and is left out of the shares of the heat and of the medians.", "The grains' walls are taken to scatter every phonon. The values by axis within one grain have the bulk crystal's tunnelling.", "Wavevectors q are in the reciprocal axes of the conventional cell.", "The remaining notes are on the crystal's structure and ground state.", "The gap in r²SCAN is typically 20 to 30% too narrow, by our tests."], "caution": "Some of these results are doubtful; see the notes after them.", "values": {"conductivity_W_per_m_K": 2.9, "conductivity_by_axis_W_per_m_K": {"a": 1.8, "b": 3.5, "c": 3.5}, "isotopically_pure_conductivity_W_per_m_K": 2.9, "conductivity_in_100_nm_grains_W_per_m_K": 2.3, "conductivity_by_axis_within_one_100_nm_grain_W_per_m_K": {"a": 1.2, "b": 2.9, "c": 2.8}, "frequency_below_which_heat_is_carried_in_100_nm_grains_cm-1": {"50%": 76, "90%": 323}, "percent_of_heat_by_the_lowest_three_branches_in_100_nm_grains": 58, "lattice_thermal_diffusivity_mm2_per_s": 1.4, "isochoric_heat_capacity_MJ_per_m3_K": 2.05, "heat_carriers": {"median_free_path_nm": 13, "median_speed_km_per_s": 2.8, "median_lifetime_ps": 4.9, "percent_of_heat_capacity_that_carries_half_the_heat": 1.3}, "frequency_below_which_heat_is_carried_cm-1": {"50%": 62, "90%": 303}, "percent_of_heat_by_frequency_cm-1": {"0 to 50": 38, "50 to 100": 34, "100 to 150": 11, "150 to 200": 4, "200 to 250": 1, "250 to 300": 2, "300 to 350": 5, "350 to 400": 3, "over 400": 3}, "percent_of_heat_by_branch": {"1": 15, "2": 25, "3": 27, "4": 2, "5": 2, "6": 3, "7 to 36": 25}, "modes_that_carry_the_most_heat": [{"branch": 3, "at": "q = (1/5, 0, 0)", "equivalent_wavevectors": 2, "frequency_cm-1": 26, "speed_km_per_s": 5.1, "lifetime_ps": 62, "percent_of_heat": 4.0}, {"branch": 3, "at": "q = (0, 0, 1/9)", "equivalent_wavevectors": 2, "frequency_cm-1": 35, "speed_km_per_s": 5.5, "lifetime_ps": 34, "percent_of_heat": 3.5}, {"branch": 3, "at": "q = (0, 1/9, 0)", "equivalent_wavevectors": 2, "frequency_cm-1": 35, "speed_km_per_s": 5.5, "lifetime_ps": 30, "percent_of_heat": 3.0}, {"branch": 3, "at": "q = (0, 1/9, 1/9)", "equivalent_wavevectors": 4, "frequency_cm-1": 51, "speed_km_per_s": 5.5, "lifetime_ps": 16, "percent_of_heat": 2.6}, {"branch": 3, "at": "q = (1/5, 1/9, 1/9)", "equivalent_wavevectors": 8, "frequency_cm-1": 54, "speed_km_per_s": 5.0, "lifetime_ps": 8.1, "percent_of_heat": 2.0}, {"branch": 2, "at": "q = (0, 1/9, 1/9)", "equivalent_wavevectors": 4, "frequency_cm-1": 27, "speed_km_per_s": 3.0, "lifetime_ps": 35, "percent_of_heat": 1.7}, {"branch": 1, "at": "q = (1/5, 0, 1/9)", "equivalent_wavevectors": 4, "frequency_cm-1": 24, "speed_km_per_s": 2.9, "lifetime_ps": 34, "percent_of_heat": 1.6}, {"branch": 1, "at": "q = (1/5, 1/9, 0)", "equivalent_wavevectors": 4, "frequency_cm-1": 24, "speed_km_per_s": 3.0, "lifetime_ps": 32, "percent_of_heat": 1.5}], "heat_capacity_weighted_anharmonic_linewidth_percent_of_frequency": 4.8, "cubic_forces_at_classical_thermal_displacements_percent_of_harmonic": 23, "four_phonon_percent_of_heat_carrying_phonons_scattering": 10, "tunnelling_percent_of_conductivity": 11}, "structure": {"cell": {"a": 13.27, "b": 5.95, "c": 5.945}, "sites": [["La", "8d", 0.1612, 0, 0], ["O", "8e", 0.25, 0.2442, 0.25], ["S", "8f", 0, 0.1247, 0.625]], "relaxed_in": "r²SCAN", "starting_structure": "a calculated one from the Materials Project"}, "ground_state": {"method": "r²SCAN", "program": "dft", "energy_above_hull_meV_per_atom": 0, "magnetic_order": "none"}, "notes_on_the_results": {"notes": ["The conductivity would be 10% higher without four-phonon scattering, and unchanged in the relaxation-time approximation.", "Our own correction for the longest sound waves, which phono3py's mesh samples poorly, gives 10% of the conductivity.", "Tunnelling isn't calculated again for the mean values without four-phonon scattering, with one isotope of each element and in grains, but is held at 0.32 W/(m K).", "By the fitted force constants, the lowest optical mode at Γ is 109 cm⁻¹, with 74% of its kinetic energy on S and 25% on La; and the lowest mode of the waves that double the cell, at the zone-boundary point q = (1, 0, 0), is 45 cm⁻¹, moving the atoms mostly along c, with 89% of its kinetic energy on La and 10% on O.", "At 600 K its phonons are strongly damped. Heat then also shifts their frequencies, which is left out, and can change the value by a third or more.", "A separate calculation of its harmonic spectrum, by frozen waves, found no imaginary mode at its own wavevectors.", "The remaining notes are on the crystal's structure and ground state.", "The crystal's relaxation began in space group Pbcm with 24 atoms in the primitive cell, and ended within 0.03 Å of the higher symmetry of space group Cmce."]}, "run_times": {"this_property": ["Drawing of randomly displaced supercells: 2 s on 4 vCPUs (AMD EPYC).", "r²SCAN single point, 114 runs: from 9 s (60 atoms, 4 k-points) to 36 s (60 atoms, 2×2×2 k-mesh) on 16 vCPUs, summing to 30 min.", "r²SCAN single point, 8 runs (36 atoms): from 24 s to 26 s (both of those: 9 k-points) on 4 vCPUs (AMD EPYC), summing to 3.3 min.", "r²SCAN DFPT permittivity and Born charges with their ground state (12 atoms, 64 k-points, further k-points of its own for the field's response): 28 s on 16 vCPUs (AMD EPYC).", "phono3py and FourPhonon, phonon Boltzmann transport with three-phonon scattering and randomly sampled four-phonon processes, after a fit of force constants to given forces (12 atoms, 810 three-phonon q-points): 5.2 min on 16 vCPUs (AMD EPYC).", "Together these used 9.7 vCPU-hours."]}}